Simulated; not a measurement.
{"formula": "MgSb4Se7", "space_group": "P-3m1", "property": "band gap under pressure", "method": {"name": "r²SCAN+rVV10, from cells of slightly less and more volume with the shape and atoms relaxed, at 0 K", "program": "dft", "known_error": "In our tests of r²SCAN on nine mostly stiff crystals without moments, the gap's dE/d ln V was on average 1.0 eV from the measured one and its dE/dP 7 meV per GPa, though a soft crystal's error per GPa can be many times that."}, "notes": ["Its molecules, chains or layers are only weakly bound to one another, so the modulus, and any slope per GPa, is rough.", "The remaining notes are on the crystal's structure and ground state.", "The ground state's two gaps alone don't show whether spin–orbit coupling has inverted the bands.", "With spin–orbit coupling a gap in r²SCAN+rVV10 is usually too narrow, unless the bands are inverted, so it needn't be nearer the real one than the gap without."], "caution": "Some of these results are doubtful; see the notes after them.", "structure": {"cell": {"a": 4.014, "c": 22.511}, "sites": [["Mg", "1a", 0, 0, 0], ["Sb", "2d", "1/3", "2/3", 0.1526], ["Sb", "2d", "1/3", "2/3", 0.4164], ["Se", "1b", 0, 0, 0.5], ["Se", "2c", 0, 0, 0.2204], ["Se", "2d", "1/3", "2/3", 0.6525], ["Se", "2d", "1/3", "2/3", 0.934]], "relaxed_in": "r²SCAN+rVV10", "starting_structure": "a calculated one from the Alexandria database"}, "values": {"gap_slope_with_pressure_meV_per_GPa": -120, "gap_slope_with_log_volume_eV": 4.09, "least_direct_gap_slope_with_log_volume_eV": 4.09, "hydrostatic_bulk_modulus_GPa": 34.0}, "ground_state": {"method": "r²SCAN+rVV10", "program": "dft", "energy_above_hull_meV_per_atom": 24, "band_gap_eV": 0.34, "band_gap_with_spin_orbit_eV": 0.23, "magnetic_order": "none"}, "notes_on_the_results": {"notes": ["With 1% less and more volume (steps of 0.01 in ln V), and the shape and atoms relaxed, the pressure changes by +0.37 and −0.31 GPa, which is a bulk modulus of 34.0 GPa. Each 1% of volume changes a by 0.17% and c by 0.67%.", "The r²SCAN+rVV10 gap changes by −41 meV when squeezed and by +41 meV when stretched, so dE/d ln V is 4.09 eV and dE/dP is −120.3 meV per GPa.", "The gap stays direct, so the least direct gap has nearly the same slope.", "Spin–orbit coupling may invert the bands, and these values, which leave it out, could then be far off.", "The remaining notes are on the crystal's structure and ground state.", "In r²SCAN+rVV10, a gap as narrow as this crystal's is often half the real one, or less."]}, "run_times": {"this_property": ["r²SCAN+rVV10 relaxation in a fixed cell, 7 runs (12 atoms, 162 k-points): from 7 s (1 step) to 23 s (5 steps) on 16 vCPUs (AMD EPYC), summing to 80 s.", "r²SCAN+rVV10 single point with band energies, 3 runs (12 atoms, 144 k-points, bands at 26 k-points): 5 to 6 s each on 16 vCPUs (AMD EPYC), summing to 17 s.", "Together these used 26 vCPU-minutes."]}}